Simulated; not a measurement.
{"formula": "CuMgPtO4", "space_group": "Imma", "property": "electric field gradients and quadrupole couplings", "method": {"name": "r²SCAN+U (U = 3 eV on Cu)", "program": "dft", "known_error": "In our tests on 74 crystals, none a known magnet or with a U, 83 quadrupole couplings lay typically 10% from the measured ones, but small ones can be far off, and in four salts with nearly degenerate d orbitals Fe's Mössbauer splittings were mostly 1.6 to 3 times too large."}, "notes": ["The gradients are for atoms at rest. Vzz is the tensor's principal value of largest size. A coupling is the size of eQVzz/h, for the isotope's tabulated quadrupole moment Q (Stone, IAEA, INDC(NDS)-0833, 2021). A site's number counts its element's sites in the structure's order.", "Spin–orbit coupling is left out, which can move the gradients at and beside Pt. In our tests it moved some heavy elements' by next to nothing, and Bi's in Bi₂Se₃ by over half.", "The gradients are those of the magnetic state, whose order, uneven filling of the orbitals or slight distortion can give a site a gradient or an asymmetry that the structure's symmetry forbids. Where it makes a site's atoms differ, the largest is given. An NQR line leaves out the hyperfine field of that order, which would split it.", "The remaining notes are on the crystal's structure and ground state.", "In our tests on ten oxides and oxychlorides of divalent Cu, the gap in r²SCAN with a U missed measured ones by 0.4 eV on average, and was from 1.0 too narrow to 0.4 too wide.", "r²SCAN+U can choose the wrong magnetic order, or give one to a crystal that really has none.", "Where Cu is beyond divalent, the gap and the moments can be false: r²SCAN with a U gave both to LaCuO₃, whose films are paramagnetic metals (Wang et al., arXiv:2504.07369, 2025)."], "caution": "The crystal's structure or ground state is in some doubt; see the notes after the results.", "structure": {"cell": {"a": 5.786, "b": 6.085, "c": 8.923}, "sites": [["Cu", "4c", 0.25, 0.25, 0.25], ["Mg", "4e", 0, 0.25, 0.6569], ["Pt", "4a", 0, 0, 0], ["O", "8h", 0, 0.0302, 0.226], ["O", "8i", 0.2272, 0.25, 0.9779]], "relaxed_in": "r²SCAN+U (U = 3 eV on Cu)", "starting_structure": "a calculated one from the Alexandria database"}, "values": {"sites": {"Cu": {"Vzz_1e21_V_per_m2": -14.8, "asymmetry": 0.09, "Vzz_axis": "at 87° to its shortest bond (to O)", "isotope": "63Cu", "quadrupole_coupling_size_MHz": 78.5, "highest_NQR_line_MHz": 39.3}, "Mg": {"Vzz_1e21_V_per_m2": 0.31, "asymmetry": 0.79, "isotope": "25Mg", "quadrupole_coupling_size_MHz": 1.48, "highest_NQR_line_MHz": 0.405}, "Pt": {"Vzz_1e21_V_per_m2": null}, "O1": {"Vzz_1e21_V_per_m2": 8.1, "asymmetry": 0.14, "isotope": "17O", "quadrupole_coupling_size_MHz": 5.02, "highest_NQR_line_MHz": 1.5}, "O2": {"Vzz_1e21_V_per_m2": -12.5, "asymmetry": 0.42, "isotope": "17O", "quadrupole_coupling_size_MHz": 7.77, "highest_NQR_line_MHz": 2.26}}}, "ground_state": {"method": "r²SCAN+U", "program": "dft", "energy_above_hull_meV_per_atom": 30, "magnetic_order": "antiferromagnetic"}, "notes_on_the_results": {"notes": ["In 10²¹ V/m², Vzz comes out as −8.88 (asymmetry 0.63) at Pt. That isn't given as a value, since it's what is left of large parts that cancel, on which our codes have disagreed.", "Among the atoms of Cu, Vzz lies along 2 different directions.", "By Löwdin's projections, Cu's d orbitals hold 9.30 electrons, and dxy + dx²−y² − (dxz + dyz)/2 − dz² is −0.64, with z along the axis of Vzz. These counts move charge from anions to cations, so they compare only between sites with like neighbours, and to about 0.03 electron. A positive imbalance makes Vzz more positive, but uneven p orbitals, which aren't counted, often outweigh it.", "The remaining notes are on the crystal's structure and ground state.", "The electrons with a U may settle in several states, and this is the lowest that a search found in this cell."]}, "run_times": {"this_property": ["r²SCAN+U single point with electric field gradients (28 atoms, 180 k-points, spin-polarised): 1.7 min on 16 vCPUs (AMD EPYC).", "r²SCAN+U single point (28 atoms, 180 k-points, spin-polarised): 1.9 min on 16 vCPUs (AMD EPYC).", "Together these used 57 vCPU-minutes."]}}